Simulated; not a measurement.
{"formula": "CaY2SnC", "space_group": "P4/mmm", "property": "band gap", "method": {"name": "HSE06, without phonons or spin–orbit coupling, but for the values that name the coupling", "program": "dft", "known_error": "In our tests HSE06 closed several narrow gaps, of up to 0.3 eV, and an optical one of 0.75 eV. A zero can also be false where the real crystal has a lower symmetry."}, "structure": {"cell": {"a": 4.905, "c": 4.937}, "sites": [["Ca", "1a", 0, 0, 0], ["Y", "2e", 0, 0.5, 0.5], ["Sn", "1c", 0.5, 0.5, 0], ["C", "1b", 0, 0, 0.5]], "relaxed_in": "r²SCAN", "starting_structure": "a calculated one from the Alexandria database"}, "values": {"band_gap_eV": 0.0, "band_gap_with_spin_orbit_eV": 0.0}, "ground_state": {"method": "r²SCAN", "program": "dft", "energy_above_hull_meV_per_atom": 22, "band_gap_eV": 0.0, "band_gap_with_spin_orbit_eV": 0.0, "magnetic_order": "none"}, "notes_on_the_results": {"notes": ["The valence and conduction bands overlap, by at least 0.54 eV.", "When HSE06 is made self-consistent with spin–orbit coupling, any gap is still under 0.05 eV."]}, "run_times": {"this_property": ["HSE06 single point with band energies (5 atoms, 128 k-points, bands at 7 k-points): 12 s on 16 vCPUs (AMD EPYC).", "HSE06+SOC single point with band energies (5 atoms, 128 k-points, bands at 2 k-points): 49 s on 16 vCPUs (AMD EPYC).", "Together these used 16 vCPU-minutes."]}}